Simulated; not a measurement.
{"formula": "CsK2BiCl6", "space_group": "C2/c", "property": "refractive index and optical absorption", "method": {"name": "r²SCAN+rVV10 by independent particles, moved to HSE06's gap, without excitons, local fields, phonons or spin–orbit coupling", "program": "dft", "known_error": "In our tests on 54 crystals with direct gaps over 1.2 eV, it missed the refractive index measured below the gap by 3% on average, while Abbe numbers were about a quarter too high, and absorption near the edge was often only half the measured."}, "notes": ["If p, d or f levels of Bi form a band edge, spin–orbit coupling mixes them, which can shrink the spread between polarisations.", "The onsets share the error of HSE06's gap. In our tests on 56 compounds of Tl, Pb or Bi, HSE06 without spin–orbit coupling missed the measured gap by 0.5 eV on average, and was usually too wide.", "Coordinates of k are in the reciprocal axes of the conventional cell.", "The remaining notes are on the crystal's structure and ground state.", "Without spin–orbit coupling, the gap in r²SCAN+rVV10 of a compound of Pb, Bi or Po can be far wider than the real one, as it is in PbTe and Bi₂Te₃.", "With spin–orbit coupling a gap in r²SCAN+rVV10 is usually too narrow, so it needn't be nearer the real one than the gap without."], "caution": "Some of these results are doubtful; see the notes after them.", "structure": {"cell": {"a": 25.567, "b": 7.695, "c": 12.699, "beta": 99.02}, "sites": [["Cs", "8f", 0.0513, 0.2298, 0.9293], ["K", "8f", 0.1584, 0.1863, 0.6418], ["K", "8f", 0.1609, 0.3203, 0.2988], ["Bi", "4c", 0.25, 0.25, 0], ["Bi", "4e", 0, 0.2829, 0.25], ["Cl", "8f", 0.0596, 0.2631, 0.443], ["Cl", "8f", 0.066, 0.0414, 0.186], ["Cl", "8f", 0.065, 0.4619, 0.6971], ["Cl", "8f", 0.1738, 0.0173, 0.9264], ["Cl", "8f", 0.1707, 0.4687, 0.0261], ["Cl", "8f", 0.2496, 0.3885, 0.8004]], "relaxed_in": "r²SCAN+rVV10", "starting_structure": "a measured one from the Crystallography Open Database"}, "values": {"refractive_index_at_long_wavelengths": 1.8, "electronic_permittivity": 3.24, "refractive_index_at_589_nm": 1.85, "refractive_index_at_589_nm_by_polarisation": {"at 8° from c": 1.84, "along b": 1.84, "nearly perpendicular to the bc plane": 1.86}, "birefringence_at_long_wavelengths": 0.02, "birefringence_at_589_nm": 0.021, "abbe_number": 25, "onset_of_direct_absorption_at_1_per_μm_eV": 4.83, "onset_above_band_gap_eV": 0.03, "onset_of_direct_absorption_at_10_per_μm_eV": 5.0, "direct_absorption_at_589_nm_per_μm": 0, "efficiency_of_an_ideal_solar_cell_0.5_μm_thick_by_direct_absorption_percent": 0.0}, "ground_state": {"method": "r²SCAN+rVV10", "program": "dft", "energy_above_hull_meV_per_atom": 0, "magnetic_order": "none"}, "notes_on_the_results": {"notes": ["Every transition is moved up by 0.54 eV, which makes the least direct gap 4.81 eV, as in HSE06. That is also its band gap, to within 0.02 eV.", "The transition across r²SCAN+rVV10's least direct gap, at the zone-boundary point k = (1, 0, 0), is allowed: its Kane energy 2|p|²/m is 1.15 eV, as a mean over polarisations. That is summed over the 2 transitions within about 0.03 eV of the lowest.", "Some polarisation reaches 1 per μm at 4.81 eV, and at 4.92 eV all of them do, a spread of 0.11 eV. The first polarisation lies at 6° from c and the last along b, 90° apart.", "Up to 12 eV, the mean ε₂, smoothed by 0.1 eV, has peaks of 3.6 at 5.6 eV, 5.1 at 6.7 eV and 3.0 at 10.0 eV.", "Spin–orbit coupling, which is left out, narrows the least direct gap by 1.07 eV, and may move the onsets by as much.", "The remaining notes are on the crystal's structure and ground state.", "The ground state's band edges weren't searched for again with spin–orbit coupling, so its gap with that may be too wide."]}, "run_times": {"this_property": ["HSE06 single point with band energies (40 atoms, 6 k-points, bands at 5 k-points): 47 s on 32 vCPUs (AMD EPYC).", "r²SCAN+rVV10 single point with independent-particle optics (40 atoms, 16 k-points, 382 bands, k·p interpolation between the k-points): 84 s on 16 vCPUs (AMD EPYC).", "r²SCAN+rVV10 single point with independent-particle optics (40 atoms, 16 k-points, 1 k-point for the optics, 102 empty bands): 57 s on 16 vCPUs (AMD EPYC).", "Together these used 63 vCPU-minutes."]}}